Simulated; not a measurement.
{"formula": "C12H11N3OS", "space_group": "P-1", "property": "orbital make-up of the electronic states", "method": {"name": "r²SCAN+rVV10, with Löwdin's projections of the states", "program": "our DFT code", "known_error": "In our tests on 61 crystals, our DFT code and VASP agreed within 0.05 eV on a centre and 1 point on a share nine times in ten, but another choice of orbitals often changes a share by 10 to 60% of itself, and typically moves a centre by 0.1 eV, or by 0.3 for an early metal's d and 0.7 for a metal's p."}, "notes": ["Our DFT code projects the states on free atoms' orbitals, made orthogonal by Löwdin's method, and our own script averages over energy, so counts and shares are approximate.", "A shell's centre is the mean energy of the middle 80% of its filled states, over all its element's atoms, and its marks are the means around their 10% and 90% points. Its count includes its share of the bonds, so a formally empty shell has one too.", "Energies are from the valence-band top, and states are counted down to −12 eV. A shell may have gaps between its marks, so its centre is a mean and needn't be a level. Weight in a distant band can pull a mark far out, and the centre too.", "The shares of the highest filled and the lowest empty state are means over any states that are degenerate with them. Those within 0.3 eV can differ, since a flatter band nearby can outweigh that state.", "The rest of the states lies in shells that aren't named, such as most elements' outer s, or in no orbital, as between the atoms.", "The remaining notes are on the crystal's structure and ground state.", "In a crystal of molecules, the gap in r²SCAN+rVV10 was typically 35 to 45% narrower than by G₀W₀ in our tests."], "caution": "Some of these results are doubtful; see the notes after them.", "values": {"filled_shells": {"C 2p": {"electrons_per_atom": 2.7, "centre_eV": -5.18, "lower_mark_eV": -9.2, "upper_mark_eV": -1.5}, "H 1s": {"electrons_per_atom": 0.7, "centre_eV": -6.18, "lower_mark_eV": -10.0, "upper_mark_eV": -3.6}, "O 2p": {"electrons_per_atom": 4.6, "centre_eV": -3.74, "lower_mark_eV": -7.1, "upper_mark_eV": -1.2}, "N 2p": {"electrons_per_atom": 3.4, "centre_eV": -4.83, "lower_mark_eV": -10.5, "upper_mark_eV": -1.0}, "S 3p": {"electrons_per_atom": 3.7, "centre_eV": -3.54, "lower_mark_eV": -7.5, "upper_mark_eV": -1.0}}, "shares_within_0.3_eV_of_the_valence_band_top_percent": {"C 2p": 56, "N 2p": 31, "O 2p": 9, "S 3p": 2, "H 1s": 1, "the rest": 1}, "shares_within_0.3_eV_of_the_conduction_band_bottom_percent": {"C 2p": 63, "N 2p": 18, "O 2p": 9, "S 3p": 4, "H 1s": 2, "the rest": 4}, "shares_of_the_highest_filled_state_percent": {"C 2p": 48, "N 2p": 35, "O 2p": 11, "S 3p": 4, "H 1s": 1, "the rest": 2}, "shares_of_the_lowest_empty_state_percent": {"C 2p": 62, "N 2p": 19, "O 2p": 10, "S 3p": 3, "H 1s": 2, "the rest": 5}}, "structure": {"cell": {"a": 3.733, "b": 10.534, "c": 14.204, "alpha": 75.49, "beta": 83.19, "gamma": 79.43}, "sites": [["C", "2i", 0.0028, 0.1752, 0.222], ["C", "2i", 0.0114, 0.3329, 0.7449], ["C", "2i", 0.0592, 0.7303, 0.6397], ["C", "2i", 0.1202, 0.7168, 0.7368], ["C", "2i", 0.1227, 0.1486, 0.4108], ["C", "2i", 0.1654, 0.707, 0.1585], ["C", "2i", 0.184, 0.2297, 0.6908], ["C", "2i", 0.2127, 0.6281, 0.5834], ["C", "2i", 0.2191, 0.8323, 0.1061], ["C", "2i", 0.2425, 0.0481, 0.3619], ["C", "2i", 0.3954, 0.8329, 0.0124], ["C", "2i", 0.4764, 0.7085, -0.0055], ["H", "2i", 0.0491, 0.8184, 0.8529], ["H", "2i", 0.0852, 0.2546, 0.6179], ["H", "2i", 0.1267, 0.1315, 0.7284], ["H", "2i", 0.1388, 0.9198, 0.1354], ["H", "2i", 0.1699, 0.1342, 0.4868], ["H", "2i", 0.2657, 0.6255, 0.7786], ["H", "2i", 0.325, 0.4333, 0.5823], ["H", "2i", 0.3869, 0.953, 0.3995], ["H", "2i", 0.3873, 0.3201, 0.0701], ["H", "2i", 0.4801, 0.2255, 0.6816], ["H", "2i", 0.4603, 0.921, 0.9597], ["O", "2i", 0.3635, 0.6631, 0.5006], ["N", "2i", 0.0115, 0.4592, 0.7117], ["N", "2i", 0.185, 0.0597, 0.2689], ["N", "2i", 0.1894, 0.4988, 0.6227], ["S", "2i", 0.3358, 0.5906, 0.0909]], "relaxed_in": "r²SCAN+rVV10", "starting_structure": "a measured one from the Crystallography Open Database"}, "ground_state": {"method": "r²SCAN+rVV10", "program": "our DFT code", "energy_above_hull_meV_per_atom": 255, "magnetic_order": "none"}, "notes_on_the_results": {"notes": ["What a shell has below the lowest energy that is counted, as in the 2s bands of N, O and F, is left out, so its count can be short. That limit may run through a band here, so the marks and centres of N 2p may depend on it.", "The remaining notes are on the crystal's structure and ground state.", "Its volume ends 7% smaller than in the measured structure from which it began. The calculation leaves out thermal and zero-point expansion."]}, "run_times": {"this_property": ["Our DFT code, r²SCAN+rVV10 single point with density of states (56 atoms, 63 k-points, 360-point k-mesh for the density of states): 1.8 min on 16 vCPUs (AMD EPYC)."]}}